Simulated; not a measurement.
{"formula": "C8H4Br2O2", "space_group": "C2/c", "property": "refractive index and optical absorption", "method": {"name": "r²SCAN+rVV10 by independent particles, moved to HSE06's gap, without excitons, local fields, phonons or spin–orbit coupling", "program": "dft", "known_error": "In our tests on three crystals of molecules or rare-gas atoms the refractive index was 6 to 9% too high, partly because their relaxed cells are denser than the measured ones."}, "notes": ["Local fields, which are strong in a molecule or a molecular ion, would lower the index most along its bonds, and can halve the birefringence, though they hardly changed a carbonate's.", "The onsets rest on HSE06's gap, which is too narrow in such crystals, and leave out excitons, which lower a real edge and so take back much of that error, or reverse it. In our two tests, that gap lay 0.3 and 0.4 eV above the measured edge of absorption.", "Coordinates of k are in the reciprocal axes of the conventional cell.", "The remaining notes are on the crystal's structure and ground state.", "In a crystal of molecules, the gap in r²SCAN+rVV10 was typically 35 to 45% narrower than by G₀W₀ in our tests."], "values": {"refractive_index_at_long_wavelengths": 1.81, "electronic_permittivity": 3.26, "refractive_index_at_589_nm": 1.85, "refractive_index_at_589_nm_by_polarisation": {"along b": 1.63, "at 40° from a": 1.87, "at 14° from c": 2.02}, "birefringence_at_long_wavelengths": 0.346, "birefringence_at_589_nm": 0.382, "abbe_number": 29, "onset_of_direct_absorption_at_1_per_μm_eV": 4.99, "onset_above_band_gap_eV": 0.4, "onset_of_direct_absorption_at_10_per_μm_eV": 5.07, "direct_absorption_at_589_nm_per_μm": 0, "efficiency_of_an_ideal_solar_cell_0.5_μm_thick_by_direct_absorption_percent": 0.0}, "structure": {"cell": {"a": 17.2, "b": 3.794, "c": 13.747, "beta": 115.36}, "sites": [["C", "8f", 0.009, 0.223, 0.3897], ["C", "8f", 0.0283, 0.3187, 0.307], ["C", "8f", 0.1165, 0.4304, 0.3587], ["C", "8f", 0.1436, 0.3963, 0.4665], ["H", "8f", 0.0482, 0.1177, 0.1075], ["H", "8f", 0.2031, 0.4525, 0.5353], ["O", "8f", 0.0779, 0.2686, 0.4862], ["Br", "8f", 0.1825, 0.3945, 0.7909]], "relaxed_in": "r²SCAN+rVV10", "starting_structure": "a measured one from the Crystallography Open Database"}, "ground_state": {"method": "r²SCAN+rVV10", "program": "dft", "energy_above_hull_meV_per_atom": 384, "magnetic_order": "none"}, "notes_on_the_results": {"notes": ["Every transition is moved up by 0.85 eV, which makes the least direct gap 4.69 eV, as in HSE06. The band gap in HSE06 is 4.59 eV, and without phonons nothing is absorbed between the two.", "The transition across r²SCAN+rVV10's least direct gap, at the zone-boundary point k = (1, 0, 0), is forbidden or nearly so: its Kane energy 2|p|²/m is under 0.01 eV. The first transition at that point whose mean Kane energy is 1 eV or more lies 1.24 eV higher.", "Direct absorption that is under 1 per μm, but can still matter in a thick piece, begins at the least direct gap of 4.69 eV.", "Some polarisation reaches 1 per μm at 4.98 eV, and at 5.12 eV all of them do, a spread of 0.14 eV. The first polarisation lies at 31° from c and the last at 52° from c, 84° apart.", "Up to 12 eV, the mean ε₂, smoothed by 0.1 eV, has 6 peaks, of which the lowest in energy and the most prominent are 2.4 at 5.2 eV, 5.1 at 6.1 eV, 2.0 at 8.1 eV and 3.7 at 10.3 eV."]}, "run_times": {"this_property": ["HSE06 single point with band energies (32 atoms, 24 k-points, bands at 3 k-points): 20 s on 16 vCPUs (AMD EPYC).", "r²SCAN+rVV10 single point with independent-particle optics (32 atoms, 54 k-points, 152 bands, k·p interpolation between the k-points): 22 s on 16 vCPUs (AMD EPYC).", "r²SCAN+rVV10 single point with independent-particle optics (32 atoms, 54 k-points, 1 k-point for the optics, 53 empty bands): 13 s on 16 vCPUs (AMD EPYC).", "Together these used 15 vCPU-minutes."]}}